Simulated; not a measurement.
{"formula": "PbSiH2F8", "space_group": "C2/m", "property": "relaxed structure and formation energy", "method": {"name": "r²SCAN+rVV10", "program": "dft", "known_error": "On molecular and organic crystals with hydrogen in our tests, none with a Hubbard U, it put 14 formation energies 0.1 eV per atom below their measured enthalpies, and made volumes 5% too small, on average. Its competing phases and elements may have used any of our builds. Put on one zero, their energies agreed within 0.13 meV per atom in nine of ten, but about one magnetic run in fifty ended in another state."}, "notes": ["A learned potential took the relaxation's first steps, and DFT finished it. No distortion of lower symmetry was looked for, except any that an order of spins or orbitals brings, so the crystal may be unstable against one.", "The values with spin–orbit coupling rest on a further run, with no atom moved. All the others leave it out. In our tests on four compounds of Pb, formation energies lay 0.12 eV per atom below measured enthalpies on average without the coupling, and 0.03 below with it.", "The hull is built from a list of measured and predicted phases of these elements, in the same method. Most of those were relaxed by a learned potential and then loosely by DFT, which in a few left the potential's cell as it was.", "Without spin–orbit coupling, which lowers free atoms of Tl, Pb, Bi and Po, the cohesive energy is too high.", "A label such as F1 counts that element's sites, in the structure's order.", "The formation energy is relative to fcc Pb, diamond Si, H₂ molecules and F₂ molecules.", "Our list of phases has no other structure of this formula, so none was compared.", "Without spin–orbit coupling, the gap in r²SCAN+rVV10 of a halide of Tl or Pb is typically about 10% too narrow.", "With spin–orbit coupling a gap in r²SCAN+rVV10 is usually too narrow, so it needn't be nearer the real one than the gap without."], "structure": {"cell": {"a": 8.26, "b": 5.081, "c": 6.791, "beta": 103.78}, "sites": [["Pb", "2a", 0, 0, 0], ["Si", "2c", 0, 0, 0.5], ["H", "4i", 0.2825, 0, 0.7613], ["F", "4i", 0.2116, 0, 0.5589], ["F", "4i", 0.315, 0, 0.9147], ["F", "8j", -0.0034, 0.2315, 0.3203]], "relaxed_in": "r²SCAN+rVV10", "before_relaxation": {"source": "a calculated one from the Alexandria database", "space_group": "C2/m", "cell": {"a": 8.606, "b": 5.441, "c": 6.842, "beta": 100.5}, "sites": [["Pb", "2a", 0, 0, 0], ["Si", "2c", 0, 0, 0.5], ["H", "4i", 0.2651, 0, 0.7625], ["F", "4i", 0.2032, 0, 0.5674], ["F", "4i", 0.2934, 0, 0.9159], ["F", "8j", 0.0108, 0.2199, 0.3229]]}}, "values": {"formation_energy_eV_per_atom": -2.623, "energy_above_hull_meV_per_atom": 71, "cohesive_energy_eV_per_atom": 4.26, "band_gap_eV": 5.31, "gap_is_direct": false, "least_direct_gap_eV": 5.47, "density_g_per_cm3": 4.67, "volume_Å3_per_atom": 11.53, "magnetic_order": "none", "formation_energy_with_spin_orbit_eV_per_atom": -2.589, "band_gap_with_spin_orbit_eV": 4.83, "least_direct_gap_with_spin_orbit_eV": 4.96, "dimensions_of_bonding": 1, "is_polar": false, "nearest_neighbours_Å": {"H–F": 1.01, "Si–F": 1.69, "Pb–F": 2.48}, "neighbours": {"Pb": "10 F (4 at 2.48, 2 at 2.80 and 4 at 2.95 Å)", "Si": "6 F (4 at 1.69 and 2 at 1.70 Å) [SiF₆ octahedron]", "H": "1 F at 1.01 Å, facing 1 F at 1.36 Å (F–H···F 170°)", "F1": "1 H at 1.36 Å (bonded to another atom) and 1 Si at 1.70 Å", "F2": "1 H at 1.01 Å and 3 Pb (1 at 2.80 and 2 at 2.95 Å)", "F3": "1 Si at 1.69 Å and 1 Pb at 2.48 Å (Si–F–Pb 108°)"}, "shortest_distances_of_other_pairs_Å": {"Pb–Si": 3.4}, "lowest_mixture_of_other_formulas": [{"formula": "PbSiF6", "space_group": "R-3m", "share_of_atoms": 0.667, "formation_energy_eV_per_atom": -3.2, "structure_is_from": "our own calculations"}, {"formula": "HF", "space_group": "Cmc2_1", "share_of_atoms": 0.333, "formation_energy_eV_per_atom": -1.678, "structure_is_from": "our own calculations"}], "energy_above_that_mixture_meV_per_atom": 71}, "notes_on_the_results": {"notes": ["Through its 10 F, Pb shares edges with 6 Pb and 2 Si. Through its 6 F, Si shares edges with 2 Pb.", "The strongest bonds, judged by their lengths, form chains, and the shortest contact between those is H–F at 2.45 Å. Between atoms other than H it is F–F at 2.72 Å.", "No moments survive from a start with parallel spins.", "The band gap is indirect, from the zone-boundary point k = (0.5, 0.5, −0.5) to the zone-boundary point k = (1, 0, 0). The least direct gap lies at the zone-boundary point k = (1, 0, −0.5). Here k is in the reciprocal axes of the conventional cell."]}, "run_times": {"relaxation_and_ground_state": ["The learned potential PET-MAD, first guess at the structure, which DFT may not use (12 atoms): 37 s on 4 vCPUs (Intel Xeon).", "r²SCAN+rVV10 single point, 2 runs (12 atoms): 7 s (48 k-points) and 19 s (75 k-points, spin-polarised) on 4 vCPUs (Intel Xeon).", "r²SCAN+rVV10 relaxation, 2 runs (12 atoms): 6 s (75 k-points, 10 steps) and 7 s (288 k-points, 2 steps) on 16 vCPUs.", "r²SCAN+rVV10 single point with band energies (12 atoms, 75 k-points, bands at 150 k-points): 8 s on 16 vCPUs (Intel Xeon).", "r²SCAN+rVV10 single point with band energies, 2 runs (12 atoms, 75 k-points): 11 s (bands at 56 k-points) and 13 s (bands at 11 k-points) on 4 vCPUs (Intel Xeon).", "r²SCAN+rVV10+SOC single point with band energies, 2 runs (12 atoms, 48 k-points): 9 s (bands at 12 k-points) and 9 s (with a search for the band edges over many further k-points) on 16 vCPUs (Intel Xeon).", "Together these used 16 vCPU-minutes."]}}